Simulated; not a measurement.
{"formula": "C8H6F8N4O8", "space_group": "P2_1/c", "property": "effective masses", "method": {"name": "r²SCAN+rVV10 without spin–orbit coupling or phonons, as the bare bands' conductivity masses, averaged over each edge's carriers at 300 K", "program": "The DFT code and BoltzTraP2 26.3.1"}, "notes": ["A carrier's mass is the harmonic mean over directions.", "The distance to the next band is the least at one k-point, among the states within 0.1 eV of the edge.", "Values are capped at 50 mₑ. A heavier mass is only rough, and the interpolation's noise can make it far too light.", "Coordinates of k are in the reciprocal axes of the conventional cell.", "The remaining notes are on the crystal's structure and ground state.", "In a crystal of molecules, the gap in r²SCAN+rVV10 was typically 35 to 45% narrower than by G₀W₀ in our tests."], "structure": {"cell": {"a": 4.889, "b": 19.504, "c": 7.223, "beta": 101.76}, "sites": [["C", "4e", -0.0009, 0.1062, 0.1576], ["C", "4e", 0.0646, 0.0222, 0.4306], ["C", "4e", 0.1202, 0.6523, 0.646], ["C", "4e", 0.1451, 0.5557, 0.2349], ["H", "4e", 0.0846, 0.149, 0.2487], ["H", "4e", 0.1653, 0.0808, 0.1034], ["H", "4e", 0.4507, 0.1705, 0.7497], ["O", "4e", 0.1204, 0.1526, 0.8401], ["O", "4e", 0.1104, 0.7166, 0.9809], ["O", "4e", 0.2147, 0.63, 0.4942], ["O", "4e", 0.4352, 0.2187, 0.4557], ["N", "4e", 0.3386, 0.7047, 0.9455], ["N", "4e", 0.3528, 0.6713, 0.7795], ["F", "4e", 0.2169, 0.0724, 0.5304], ["F", "4e", 0.2353, 0.5178, 0.8507], ["F", "4e", 0.2685, 0.5052, 0.3515], ["F", "4e", 0.3503, 0.5878, 0.1663]], "relaxed_in": "r²SCAN+rVV10", "starting_structure": "a measured one from the Crystallography Open Database"}, "values": {"electron_mass_mₑ": 7.1, "electron_masses_by_direction_mₑ": {"at 4° from [101]": 2.7, "at 18° from [10−1]": 18, "along b": "over 50"}, "electron_density_of_states_mass_mₑ": 12, "effective_density_of_conduction_states_at_300_K_per_cm3": 1.1e+21, "conduction_bottom_at": "near k = (0.23, 0, 0.28)", "distance_to_the_next_conduction_band_eV": 0.0, "hole_mass_mₑ": 8.1, "hole_masses_by_direction_mₑ": {"along a": 2.7, "normal to the ab plane": "over 50", "along b": "over 50"}, "hole_density_of_states_mass_mₑ": 17, "effective_density_of_valence_states_at_300_K_per_cm3": 1.8e+21, "valence_top_at": "Γ", "distance_to_the_next_valence_band_eV": 0.0}, "ground_state": {"method": "r²SCAN+rVV10", "program": "dft", "energy_above_hull_meV_per_atom": 409, "magnetic_order": "none"}, "notes_on_the_results": {"notes": ["Electrons, whose edge lies at a point near k = (0.23, 0, 0.28): 2.73 mₑ at 4° from [101], 17.5 at 18° from [10−1] and 770 along b, with a harmonic mean of 7.05. Their density-of-states mass, with all bands and valleys, is 12.4 mₑ. At the edge's own wavevector, the next band lies 0.01 eV higher. Among the states within 0.1 eV of the edge, that vertical distance falls to zero.", "Holes, whose edge lies at Γ: 2.71 mₑ along a, 1000 normal to the ab plane and 9000 along b, with a harmonic mean of 8.11. Their density-of-states mass, with all bands and valleys, is 17.2 mₑ. Two bands meet at the edge, to within 5 meV.", "The remaining notes are on the crystal's structure and ground state.", "Its volume ends 8% smaller than in the measured structure from which it began. The calculation leaves out thermal and zero-point expansion."], "on_the_method": {"known_error": "We have no test on crystals of molecules or on bands as narrow as its electrons' and holes', whose masses depend strongly on the functional, and whose real carriers often hop as small polarons."}}, "run_times": {"this_property": ["r²SCAN+rVV10 single point with band energies, 6 runs (68 atoms, 18 k-points): from 12 s (bands at 1 k-point) to 3.5 min (bands at 320 k-points) on 16 vCPUs (Intel Xeon), summing to 8.6 min.", "BoltzTraP2, band interpolation and Boltzmann transport (68 atoms, 12 bands, 270 irreducible k-points): 5 s on 4 vCPUs (Intel Xeon).", "Together these used 2.3 vCPU-hours."]}}